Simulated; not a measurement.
{"formula": "Eu2(AsO4)(CO3)", "space_group": "P-1", "property": "plasma frequency and Fermi velocity", "method": {"name": "r²SCAN", "program": "The DFT code and BoltzTraP2 26.3.1", "known_error": "In our tests on 28 metals, its plasma frequencies missed the measured ones by 13% in the median and were mostly too high, most of all in the magnets Fe and FeSn, at 1.7 and 2.6 times the measured."}, "notes": ["BoltzTraP2 interpolated the bands from 1093 irreducible k-points. The sums over the Fermi surface are at 300 K, without spin–orbit coupling. The plasma frequency is Drude's, unscreened. All electrons are taken to have one mean free path λ, which isn't calculated. Correlations that make electrons heavier are left out.", "r²SCAN puts europium's filled 4f states too high, so the real crystal may be a semiconductor, with no Fermi surface.", "These are the figures of the magnetic order that is given, and can change much with that order.", "The remaining notes are on the crystal's structure and ground state.", "r²SCAN can make the volume of a compound of divalent Eu 5% too small. It also binds trivalent Eu too weakly, by about 0.6 eV for each Eu atom beyond its usual error, in our test against measurement.", "r²SCAN can choose the wrong magnetic order in a metal."], "caution": "Some of these results are doubtful; see the notes after them.", "structure": {"cell": {"a": 6.736, "b": 6.777, "c": 7.032, "alpha": 95.16, "beta": 117.22, "gamma": 91.21}, "sites": [["Eu", "2i", 0.2031, 0.3634, 0.2973], ["Eu", "2i", 0.2538, 0.1047, 0.7983], ["C", "2i", 0.3262, 0.5983, 0.77], ["As", "2i", 0.2516, 0.8508, 0.2745], ["O", "2i", -0.011, 0.2804, 0.9061], ["O", "2i", 0.1597, 0.0246, 0.4018], ["O", "2i", 0.1908, 0.7316, 0.7621], ["O", "2i", 0.2411, 0.4243, 0.665], ["O", "2i", 0.4077, 0.6893, 0.4371], ["O", "2i", 0.3793, 0.9763, 0.161], ["O", "2i", 0.4618, 0.3651, 0.124]], "relaxed_in": "r²SCAN", "starting_structure": "a guess, made by putting other elements into another crystal's structure, and relaxing or resizing it with learned potentials"}, "values": {"plasma_frequency_eV": 0.18, "rms_fermi_velocity_1e5_m_per_s": 0.11, "resistivity_times_mean_free_path_1e-16_ohm_m2": 181, "lowest_plasma_frequency_eV": 0.14, "highest_plasma_frequency_eV": 0.21, "resistivity_times_mean_free_path_along_best_axis_1e-16_ohm_m2": 132, "resistivity_times_mean_free_path_along_worst_axis_1e-16_ohm_m2": 271, "spin_polarisation_of_current_percent": 100}, "ground_state": {"method": "r²SCAN", "program": "dft", "energy_above_hull_meV_per_atom": 0, "magnetic_order": "ferromagnetic", "kind_of_order_is_decided_in_this_method": false}, "notes_on_the_results": {"notes": ["The plasma frequency is 0.21 eV at 6° from c, 0.19 at 22° from [110] and 0.14 at 20° from [1−10], with a root mean square of 0.18.", "The resistivity times λ is 132 × 10⁻¹⁶ Ω m² at 5° from c, 191 at 22° from [110] and 271 at 20° from [1−10], with a harmonic mean of 181.", "The mean plasma frequency is 0.18 eV for the majority spin and 0.00 eV for the minority spin, which add in squares. In these sums the two spins have 1.32 and 0.00 states per eV and atom. With one relaxation time, the current's spin polarisation is 100%, in favour of the majority spin.", "A plasma frequency under 0.2 eV may be mostly the k-mesh's noise.", "The remaining notes are on the crystal's structure and ground state.", "Its Eu has a moment of about 6 μB, which marks it as trivalent, or nearly so. The real trivalent ion has no moment in its ground state, since its orbital moment, which is left out here, cancels its spin. r²SCAN also puts its one empty majority-spin 4f level at or just above the Fermi level, which closes any real gap or makes it far too narrow.", "The magnetic order is undecided, since the lowest states are too close to rank with confidence.", "The ground state's Fermi level lies less than 0.1 eV above a gap of about 0.4 eV, with 2 electrons between them for every 22 atoms, and less than 0.1 eV below a gap of about 2.3 eV, with 2 holes between them for every 22 atoms. r²SCAN puts europium's filled 4f states too high, which often closes a gap, and then makes its magnetic order unreliable. In that functional the crystal's electrons nearly fill whole bands, so the real one may well be a semiconductor."]}, "run_times": {"this_property": ["r²SCAN single point with band energies, 7 runs (22 atoms, 336 k-points, spin-polarised): from 56 s (bands at 158 k-points) to 4.2 min (bands at 406 k-points) on 16 vCPUs, summing to 13 min.", "BoltzTraP2, band interpolation and Boltzmann transport, 3 runs (22 atoms, 9 bands): from 3 s (158 irreducible k-points) to 7 s (1,093 irreducible k-points) on 4 vCPUs (AMD EPYC), summing to 13 s.", "Together these used 3.5 vCPU-hours."]}}